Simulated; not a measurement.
{"formula": "Cu2MnSiS4", "space_group": "I-42m", "property": "effective masses", "method": {"name": "r²SCAN without spin–orbit coupling or phonons, as the bare bands' conductivity masses, averaged over each edge's carriers at 300 K", "program": "The DFT code and BoltzTraP2 26.3.1"}, "notes": ["A carrier's mass is the harmonic mean over directions.", "The distance to the next band is the least at one k-point, among the states within 0.1 eV of the edge.", "The masses are averaged over magnetic domains.", "The moments are held in their order, which a real crystal may have lost at 300 K. Another order, even of nearly the same energy, can halve or double a heavy mass.", "The remaining notes are on the crystal's structure and ground state.", "r²SCAN can choose the wrong magnetic order, or give one to a crystal that really has none."], "caution": "Some of these results are doubtful; see the notes after them.", "structure": {"cell": {"a": 5.349, "c": 10.263}, "sites": [["Cu", "4d", 0, 0.5, 0.25], ["Mn", "2a", 0, 0, 0], ["Si", "2b", 0, 0, 0.5], ["S", "8i", 0.2277, 0.2277, 0.3753]], "relaxed_in": "r²SCAN", "starting_structure": "a calculated one from the Alexandria database"}, "values": {"electron_mass_mₑ": 5.3, "electron_masses_by_direction_mₑ": {"in the ab plane": 4.3, "along c": 10}, "electron_density_of_states_mass_mₑ": 5.1, "effective_density_of_conduction_states_at_300_K_per_cm3": 2.9e+20, "distance_to_the_next_conduction_band_of_its_spin_eV": 0.15, "hole_mass_mₑ": 1.9, "hole_masses_by_direction_mₑ": {"in the ab plane": 1.8, "along c": 2.3}, "hole_density_of_states_mass_mₑ": 3.5, "effective_density_of_valence_states_at_300_K_per_cm3": 1.7e+20, "distance_to_the_next_valence_band_of_its_spin_eV": 0.0}, "ground_state": {"method": "r²SCAN", "program": "dft", "energy_above_hull_meV_per_atom": 0, "magnetic_order": "antiferromagnetic"}, "notes_on_the_results": {"notes": ["HSE06 puts a band edge in another valley, so the masses may differ from these.", "The gap of these bands, 1.65 eV, is well under HSE06's, 2.86, but HSE06 can overstate the gaps of such compounds, so either may be the nearer.", "The magnetic cell is twice as large as the crystal's primitive cell. That folds the bands, so the next band can be the same one, brought from another wavevector.", "The remaining notes are on the crystal's structure and ground state.", "Without a U, the gap in r²SCAN of a compound with moments on an open d shell can be several times too narrow."], "on_the_method": {"known_error": "We have no test on magnets or on bands as narrow as its electrons', whose masses depend strongly on the functional, and whose real carriers often hop as small polarons."}}, "run_times": {"this_property": ["r²SCAN single point with band energies, 6 runs (16 atoms, 128 k-points, spin-polarised): from 22 s (bands at 28 k-points) to 2.0 min (bands at 320 k-points) on 16 vCPUs (AMD EPYC), summing to 6.8 min.", "BoltzTraP2, band interpolation and Boltzmann transport (16 atoms, 14 bands, 599 irreducible k-points): 37 s on 4 vCPUs (AMD EPYC).", "Together these used 1.9 vCPU-hours."]}}